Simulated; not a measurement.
{"formula": "Tl2SrCrCl6", "space_group": "P-1", "property": "refractive index and optical absorption", "method": {"name": "r²SCAN+U+rVV10 by independent particles, moved to HSE06's gap, without excitons, local fields, phonons or spin–orbit coupling", "program": "dft", "known_error": "We have no test on magnets, and in our tests on 54 other crystals with direct gaps over 1.2 eV, it missed the refractive index measured below the gap by 3% on average."}, "notes": ["The onsets share the error of HSE06's gap. In our tests on 44 magnetic insulators of 3d metals, HSE06 missed the measured gap, mostly an edge of absorption, by 0.7 eV on average, and was usually too wide.", "Coordinates of k are in the reciprocal axes of the conventional cell.", "The remaining notes are on the crystal's structure and ground state.", "In our tests on five chlorides and bromides, the gap in r²SCAN with a U was up to 1.5 eV too narrow.", "r²SCAN+U+rVV10 can choose the wrong magnetic order, or give one to a crystal that really has none."], "caution": "Some of these results are doubtful; see the notes after them.", "values": {"refractive_index_at_long_wavelengths": 1.82, "electronic_permittivity": 3.32, "refractive_index_at_589_nm": 1.85, "refractive_index_at_589_nm_by_polarisation": {"at 18° from c": 1.84, "at 34° from b": 1.86, "at 36° from a": 1.86}, "birefringence_at_long_wavelengths": 0.02, "birefringence_at_589_nm": 0.022, "abbe_number": 36, "onset_of_direct_absorption_at_1_per_μm_eV": 4.79, "onset_above_band_gap_eV": 1.64, "onset_of_direct_absorption_at_10_per_μm_eV": 6.16, "direct_absorption_at_589_nm_per_μm": 0, "efficiency_of_an_ideal_solar_cell_0.5_μm_thick_by_direct_absorption_percent": 0.5}, "structure": {"cell": {"a": 7.102, "b": 7.12, "c": 7.392, "alpha": 118.49, "beta": 116.92, "gamma": 90.33}, "sites": [["Tl", "2i", 0.2702, 0.7372, 0.5003], ["Sr", "1a", 0, 0, 0], ["Cr", "1e", 0.5, 0.5, 0], ["Cl", "2i", 0.1826, 0.3252, 0.9611], ["Cl", "2i", 0.2827, 0.2909, 0.5041], ["Cl", "2i", 0.3506, 0.8053, 0.0144]], "relaxed_in": "r²SCAN+U+rVV10 (U = 1 eV on Cr)", "starting_structure": "a calculated one from the Alexandria database"}, "ground_state": {"method": "r²SCAN+U+rVV10", "program": "dft", "energy_above_hull_meV_per_atom": 52, "magnetic_order": "ferromagnetic", "kind_of_order_is_decided_in_this_method": false}, "notes_on_the_results": {"notes": ["Every transition is moved up by 1.69 eV, which makes the least direct gap 3.29 eV, as in HSE06. The band gap in HSE06 is 3.15 eV, and without phonons nothing is absorbed between the two.", "The transition across r²SCAN+U+rVV10's least direct gap, at a point near k = (0.02, 0, 0.2), is forbidden or nearly so: its Kane energy 2|p|²/m is under 0.01 eV. No transition at that point up to 3.0 eV higher has a mean Kane energy of 1 eV.", "Direct absorption that is under 1 per μm, but can still matter in a thick piece, begins at the least direct gap of 3.29 eV.", "Some polarisation reaches 1 per μm at 3.40 eV, but from 3.43 to 4.55 eV none does, and only at 4.83 eV do they all. The first polarisation lies at 55° from c and the last at 24° from b, 59° apart. In between, the strongest absorption falls back to 0.00 per μm, at 3.76 eV.", "Up to 10 eV, the mean ε₂, smoothed by 0.1 eV, has a peak of 6.3 at 7.8 eV.", "Sunlight (AM1.5G) offers 1.2 mA/cm² above the band gap of 3.15 eV, of which a film 500 nm thick on a mirror, with no reflection at its front, absorbs 0.2 by direct transitions. With only the radiative loss of a perfect absorber with that gap, a film's efficiency would be 0.5%. That is as uncertain as the absorption near the edge.", "The shift exceeds the gap that it corrects, so the strength of the absorption near the edge is uncertain. Where that absorption is strong, the index is uncertain too, even at long wavelengths. In a magnet one shift for all transitions is crude, and those within an ion's own shell, which colour many such crystals, are missing. If p, d or f levels of Tl form a band edge, spin–orbit coupling mixes them, which can brighten a weak or forbidden transition, though not one that parity forbids, and can shrink the spread between polarisations.", "A weaker band lies below the main absorption, and the onset at 1 per μm may be either's.", "The remaining notes are on the crystal's structure and ground state.", "The magnetic order is undecided, since the lowest states are too close to rank with confidence. The spins lie 7.1 Å or more apart and hardly couple, so they would be paramagnetic at all but the lowest temperatures."]}, "run_times": {"this_property": ["HSE06 single point with band energies (10 atoms, 3×3×3 k-mesh, bands at 10 k-points, spin-polarised): 45 s on 16 vCPUs (Intel Xeon).", "r²SCAN+U+rVV10 single point with independent-particle optics (10 atoms, 180 k-points, 90-point k-mesh for the optics, 109 bands, k·p interpolation between the k-points, spin-polarised): 71 s on 16 vCPUs (Intel Xeon).", "r²SCAN+U+rVV10 single point with independent-particle optics (10 atoms, 180 k-points, 1 k-point for the optics, 29 empty bands, spin-polarised): 29 s on 16 vCPUs (AMD EPYC).", "Together these used 39 vCPU-minutes."]}}